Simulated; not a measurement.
{"formula": "Zr2PtZn", "space_group": "Amm2", "property": "Bader charges", "method": {"name": "r²SCAN, with Bader's analysis of the density", "program": "our DFT code", "known_error": "In our tests on over 100 crystals, our DFT code's and VASP's mean charges of an element differed by 0.01 e in the median, and by about 0.3 e at most, in perchlorates, where our DFT code's match a calculation with all the electrons."}, "notes": ["Sites are numbered by element in the order of the structure's list, and are given only where an element's atoms differ by 0.05 e or more.", "A Bader charge is not an oxidation state: in a salt it's usually smaller, and in an alloy it also counts how the atoms share the space.", "Our own script averages the atoms' charges, and gives any maximum of the density on a bond between two like atoms of a non-metal or metalloid to those atoms.", "Electrons between the atoms, as in an electride, count as an atom's unless the density has a maximum there.", "The values leave out spin–orbit coupling."], "values": {"mean_charges_e": {"Zr": 1.54, "Pt": -2.04, "Zn": -1.03}, "charges_of_unlike_sites_e": {"Zr1": 1.46, "Zr2": 1.62}, "mean_basin_volumes_Å3": {"Zr": 15.2, "Pt": 26.0, "Zn": 19.4}}, "structure": {"cell": {"a": 4.243, "b": 3.451, "c": 10.36}, "sites": [["Zr", "2a", 0, 0, 0], ["Zr", "2b", 0.5, 0, 0.2902], ["Pt", "2a", 0, 0, 0.7265], ["Zn", "2b", 0.5, 0, 0.5637]], "relaxed_in": "r²SCAN", "starting_structure": "a calculated one from the Alexandria database"}, "ground_state": {"method": "r²SCAN", "program": "our DFT code", "energy_above_hull_meV_per_atom": 59, "magnetic_order": "none"}, "run_times": {"this_property": ["Our DFT code, r²SCAN single point with Bader charges (4 atoms, 3,000 k-points): 50 s on 4 vCPUs (AMD EPYC)."]}}